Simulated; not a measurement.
{"step": "MoCl5* → MoCl4* + Cl*", "covered_by": "Cl*, 6 in the cell, or 4.8 a nm²", "face": "tetragonal MoSi₂(112)", "about": "Part of a network of reactions for the thermal atomic layer deposition of MoSi2 on itself. The slab was cut from the crystal at rev-vdW-DF2's lattice (a = 3.215, c = 7.867 Å), and is 8.3 Å thick, with its lowest 57% of atoms held and Si outermost. In rev-vdW-DF2 it had the lowest surface energy of 19 endings of 9 low-index faces that aren't polar, each in its smallest cell, at chemical potentials midway between those of the film's equilibria with its two neighbouring solids. In rev-vdW-DF2's tests of this slab with Cl, CO and an adatom, a finer k-mesh than the energies' moved an energy of adsorption by up to 0.02 eV (1.8%), a wider cell (where the site was the same) by 0.03 eV (2.3%), and more held layers by 0.09 eV (7.4%), where the percentages are of those energies' mean size. Its outer atoms shift off their symmetric places, in patterns that lie within 0.02 eV a cell of one another. The film is taken to be this form of the crystal, though it may grow in another, or be amorphous.", "method": "Plane-wave PAW DFT in our DFT code. rev-vdW-DF2 made the structures and vibrations, from starts that learned potentials proposed, and r²SCAN+rVV10, optB88-vdW and RPBE are single points on those structures. optB88-vdW is close kin to rev-vdW-DF2, so their agreement shows little. RPBE has no dispersion, so it binds large fragments too weakly, to the slab and to each other. A star marks what is adsorbed. Energies are electronic, with no zero-point energy unless they say so. PET-MAD ran with D3 dispersion. The slab is Mo24Si60, with its lowest 48 atoms held, in a cell of 1.24 nm² by 25 Å, with a dipole correction. Its k-mesh is 2×2 shifted for structures and 3×3 for energies, which are extrapolated from a Gaussian smearing of 0.2 eV. Each energy had a search for lower electronic states. rev-vdW-DF2's also tested for a magnet, and the other methods have spin only where it found one. In a bond or a structure the slab's atoms are marked (s) and the layer's (l), and z is from the slab's highest atom under the layer alone. Atoms count as bonded within 1.22 times the sum of their covalent radii plus 0.1 Å, and hollows of different stacking aren't told apart. Wavenumbers are with the slab held still, so by the reduced mass the stretch of a bond to one of its atoms is too low, by up to about half where that atom is much the lighter. The layer is held still too, so the stretch of a heavy atom's bond to one of its light atoms can be several times too low. The layer's copies are spectators, and whatever the equation names is added to them. Every structure has that same count, which stay whole on the slab but are arranged anew, and its energy is taken against the layer alone, as its own search arranged it, which needn't be the lowest way. What is added can squeeze the spectators into the rest of a small cell, which can cost more than on a wide face at this coverage. Only a metal atom that is added, bare or in a complex, may bond to spectators, and not if one of its ligands is their like. Any other bond to one counts as another species, and so as another step. Whether such a layer would form, or last at a process's temperature, isn't tested here. Each reactant and product is at its lowest found, in a cell of its own with the whole layer. But MoCl5* was sought by landing the free molecule, so a lower form may lie behind a barrier. A path may pass through such a form, and the values still count from the given one.", "the_layer_alone_in_rev-vdW-DF2": {"copies_by_their_bonds": {"Cl to 1 Si": 6}}, "search": "The learned potential PET-MAD began 18 scans and 40 guesses with the bonds half made, tried tops in 112 further arrangements of the spectators, and refined the lowest. DFT tried 3 of its lowest paths, and a lower one may exist. Moves between sites, of the spectators too, are taken to be faster than the step.", "known_errors": ["Against 15 barriers of small molecules on Ru, Rh, Ir and NiAl, derived from measurements (three are those of functionals that match molecular beams, one of them RPBE), the mean absolute error was 0.41 eV (46% of the mean size) in rev-vdW-DF2, 0.50 (55%) in r²SCAN+rVV10, 0.35 (39%) in optB88-vdW and 0.16 (18%) in RPBE. On average rev-vdW-DF2 put the 7 from the gas 0.56 eV (77%) too low, the 5 splittings on the surface 0.29 eV (31%) too low and the 3 recombinations 0.28 eV (22%) too high. In rev-vdW-DF2, 29 differences between them of over 0.2 eV (0.87 on average) were 58% off, and 86% had the right sign. So rev-vdW-DF2 missed our pass mark (0.2 eV and 25%, with differences under 50% off and 85% right in sign). RPBE met it. Trends between faces are barely tested. No measured case had a halogen, a precursor or a large ligand, or was on Mo or a silicide.", "In all 26 whole reactions that were checked against tabulated enthalpies (of metal halides, carbonyls and RuO₄), all four methods put the way from the gaseous precursor to the film too far uphill, by a mean 1.6 to 1.9 eV a molecule (47% to 57% of the mean size). Their spread doesn't show this error, and how it's shared among the steps is unknown.", "That check is of clean faces. Among spectators only two values were checked, water's binding among O on Ru and CO's barrier to burning among O on Rh (with 0.44 of a layer, against the measured 0.5), and the mean absolute error was 0.18 eV (20% of the mean size) in rev-vdW-DF2, 0.33 (37%) in r²SCAN+rVV10, 0.18 (21%) in optB88-vdW and 0.27 (30%) in RPBE. These are too few for a pass.", "A lower arrangement may exist. A fragment that is no step's reactant has seldom had such a start.", "Of 161 random states and tops on covered faces, a search twice as long from another seed found one lower by over 0.1 eV for 29 (18%), by 1.12 eV at most, and only a higher one for 25. It found one for 1 of the 2 that had none.", "In 14 random cases with no spin in the narrower cells, VASP's r²SCAN+rVV10 gave the saddles' heights over their two ends within 0.008 eV of this program's on average (1.0% of their mean size), and 0.04 eV at worst."], "outcome": "The top is a saddle that was converged on DFT's forces, with a negative curvature along its mode. DFT relaxations from its two sides gave the structures before and after it. Those could stop at 0.05 eV/Å, so either may be a shelf and no true minimum.", "top_above_the_reactants_eV": {"covered": {"rev-vdW-DF2": 0.57, "r²SCAN+rVV10": 0.58, "optB88-vdW": 0.52, "RPBE": 0.5, "range": "0.08 eV, 15% of their mean size (0.06 eV without RPBE)"}, "clean": {"rev-vdW-DF2": 0.09, "r²SCAN+rVV10": -0.04, "optB88-vdW": 0.01, "RPBE": -0.14}}, "top_above_the_free_molecule_eV": {"covered": {"rev-vdW-DF2": -0.74, "r²SCAN+rVV10": -1.02, "optB88-vdW": -0.82, "RPBE": 2.12, "range": "3.14 eV, 267% of their mean size (0.28 eV without RPBE)", "signs": "differ, but only by RPBE's"}, "clean": {"rev-vdW-DF2": -3.4, "r²SCAN+rVV10": -3.79, "optB88-vdW": -3.44, "RPBE": -2.05}}, "rise_of_the_top_from_the_clean_face_eV": {"rev-vdW-DF2": 2.66, "r²SCAN+rVV10": 2.77, "optB88-vdW": 2.62, "RPBE": 4.17, "range": "1.55 eV, 51% of their mean size (0.15 eV without RPBE)", "signs": "agree"}, "entrance": "PET-MAD pressed the molecule through the layer onto the slab and lifted it off in several ways, and DFT relaxed only the highest point of the lowest one or two, with the height of its centre held and springs that keep its bonds from stretching far, which can raise it. A point whose layer then moved by over 0.8 Å is passed over, so the easiest way in may be lower. It lay 2.3 Å from the slab, and at -0.26 eV against the free molecule in rev-vdW-DF2. So no clear barrier over the gas was seen, but the potential may hide one further in. The layer moved by up to 0.3 Å in that relaxation, so a point further in may lie higher.", "rates": {"about": "By transition-state theory, at kT/h over the highest in free energy of the top and the two sides, with no tunnelling, diffusion or count of equivalent paths. Where two fragments meet, a constant is per site, and is to be multiplied by both coverages. The adsorbate's atoms vibrate harmonically on a rigid slab, with imaginary modes and those under 50 cm⁻¹ raised to that, which understates the entropy of what is loosely bound. They leave out the layer's own vibrations and the entropy of its arrangements. The products apart have no energy here, so no rise to them is counted.", "°C": [200, 300, 400], "forward": {"rev-vdW-DF2_zero_point_change_to_the_top_eV": -0.02, "rev-vdW-DF2_prefactor_over_the_top_at_300_°C_per_s": "7.4e+12", "log10_rate_constant_per_s": {"rev-vdW-DF2": [7.0, 8.0, 8.8], "r²SCAN+rVV10": [6.9, 7.9, 8.7], "optB88-vdW": [7.5, 8.5, 9.1], "RPBE": [7.7, 8.6, 9.3], "range": [0.8, 0.7, 0.6], "range_without_RPBE": [0.6, 0.6, 0.4]}}, "from_the_gas": {"about": "Of an ideal gas that is trapped at every collision, and then either leaves or takes this step, on 15 sites a nm². It assumes a free way to where the path begins, which may be a ready hole in the layer, so the real chance may be orders of magnitude lower.", "collisions_per_site_and_s_at_10_Pa": [4900.0, 4400.0, 4100.0], "log10_chance_per_collision_if_the_way_in_is_free": {"rev-vdW-DF2": [0.0, -0.3, -0.9], "r²SCAN+rVV10": [0.0, 0.0, 0.0], "optB88-vdW": [0.0, -0.1, -0.5], "RPBE": [-29.3, -25.2, -22.2], "range": [29.3, 25.2, 22.2], "range_without_RPBE": [0.0, 0.3, 0.9]}}}, "in_rev-vdW-DF2": {"apart": {"MoCl5*": "Mo to 1 Mo and 2 Si; Cl to 1 Si; Cl to 1 Mo and 1 Si (×2)", "Cl*": "Cl to 1 Si"}, "along_the_path": {"before": {"eV_against_the_top_on_the_structures_mesh": -0.55, "parting_Mo1–Cl3_Å": 2.46, "bonded": "Mo to 1 Mo and 2 Si; Cl to 1 Si; Cl to 1 Mo and 1 Si (×2)"}, "top": {"eV_against_the_top_on_the_structures_mesh": 0.0, "parting_Mo1–Cl3_Å": 2.88, "bonded": "Mo to 1 Mo and 2 Si; Cl to 1 Si; Cl to 1 Mo and 1 Si (×2)"}, "after": {"eV_against_the_top_on_the_structures_mesh": -0.9, "parting_Mo1–Cl3_Å": 4.33, "bonded": "Mo to 1 Mo and 2 Si; Cl to 1 Si; Cl to 1 Mo and 1 Si; Cl to 1 Mo"}}, "at_the_top": {"bonds_to_the_slab_Å": {"Mo1–Si(s)": [2.42, 2.52], "Mo1–Mo(s)": [3.23], "Cl2–Si(s)": [2.25], "Cl3–Si(s)": [2.55], "Cl3–Mo(s)": [2.64], "Cl6–Mo(s)": [2.55], "Cl6–Si(s)": [2.68]}, "own_bonds_Å": {"Mo1–Cl2": 2.47, "Mo1–Cl3": 2.88, "Mo1–Cl4": 2.34, "Mo1–Cl5": 2.36, "Mo1–Cl6": 2.46}, "bader_charge_e": -1.4, "bader_charges_e": {"Mo1": 1.22, "Cl2": -0.56, "Cl3": -0.56, "Cl4": -0.48, "Cl5": -0.49, "Cl6": -0.53}, "work_function_eV": {"the_layer_alone": 5.84, "with_it": 6.0}, "moment_of_the_cell_μB": 0.91, "wavenumbers_cm-1": "114i 48 69 86 99 111 123 137 151 173 187 194 207 223 261 302 319 354", "to_the_nearest_spectators_Å": ["Cl3–Cl(l) 3.16", "Cl5–Cl(l) 3.20", "Cl6–Cl(l) 3.30"], "structure_Å": "Mo1 0.00 0.00 1.52; Cl2 -0.62 2.30 2.17; Cl3 0.49 -2.81 1.11; Cl4 -0.35 -0.77 3.70; Cl5 2.16 0.72 2.14; Cl6 -2.41 -0.33 1.18; Mo(s) -1.72 0.29 -1.19; Si(s) 0.83 -0.56 -0.68; Si(s) 0.03 2.03 0.03; Mo(s) 1.57 -2.90 -1.29; Si(s) -0.21 -5.15 0.37; Si(s) -2.60 -2.25 -0.67; Cl(l) -0.22 -5.61 2.39; Cl(l) 3.86 -1.99 2.04; Cl(l) -5.41 -1.68 0.95"}}, "notes": ["Where a top lies below the reactants or the products, the barrier is only the rise to the higher of those.", "In RPBE the reactant lies above the free molecule at this structure, so barriers and rates from that state mean little there."], "doubts": ["Some of these results are doubtful; see the notes after them."], "notes_on_the_results": {"doubts": ["MoCl5*, with the layer, moves an atom of the slab by about 0.99 Å, so it doesn't simply lie on the face as that was cut.", "On PET-MAD 7 of 56 starts of MoCl5* broke up, so it may split where it reaches the slab, as most of those starts put it in a ready hole in the layer. Its state is only the lowest that stayed whole.", "In rev-vdW-DF2 2 of 5 starts of MoCl5* on the clean face didn't stay as they were. The lowest of those became MoCl* + 4 Cl*, 2.13 eV below the given state, which may be short-lived.", "Cl*, with the layer, moves an atom of the slab by about 1.36 Å, so it doesn't simply lie on the face as that was cut.", "The top, with the layer, moves an atom of the slab by about 1.04 Å, so it doesn't simply lie on the face as that was cut."]}, "run_times": ["a search for a fragment's layers with the learned potential PET-MAD (102 atoms): 1,778 s on 16 vCPUs (AMD EPYC).", "anneals by molecular dynamics, and relaxations with a learned potential, and not DFT (90 atoms): 94 s on one shared H100.", "relaxations with a learned potential, and not DFT (90 atoms): 1 s on one shared H100.", "rev-vdW-DF2 relaxation of a slab in our DFT code, 5 runs (90 atoms): 42 to 176 s each on 16 vCPUs (AMD EPYC, Intel Xeon).", "rev-vdW-DF2 single point on a slab in our DFT code, with a search for lower electronic states, 3 runs (90 to 96 atoms): 78 to 437 s each on 16 vCPUs (AMD EPYC, Intel Xeon).", "a search for a fragment's poses with the learned potential PET-MAD (90 atoms): 1,091 s on 16 vCPUs (AMD EPYC).", "a search for a step's saddles with the learned potential PET-MAD, 2 runs (90 to 96 atoms): 1,444 to 2,519 s each on 16 vCPUs (AMD EPYC, Intel Xeon).", "a search for a fragment's poses among spectators with the learned potential PET-MAD (96 atoms): 974 s on 16 vCPUs (Intel Xeon).", "rev-vdW-DF2 search for a saddle and its ends in our DFT code, with the learned potential PET-MAD choosing the steps (96 atoms): 1,703 s on 16 vCPUs (Intel Xeon).", "r²SCAN+rVV10 single point on a slab in our DFT code, with a search for lower electronic states, 2 runs (90 to 96 atoms): 88 to 455 s each on 16 vCPUs (AMD EPYC, Intel Xeon).", "optB88-vdW single point on a slab in our DFT code, with a search for lower electronic states, 2 runs (90 to 96 atoms): 33 to 177 s each on 16 vCPUs (AMD EPYC).", "RPBE single point on a slab in our DFT code, with a search for lower electronic states, 2 runs (90 to 96 atoms): 20 to 161 s each on 16 vCPUs (AMD EPYC, Intel Xeon).", "rev-vdW-DF2 force constants of an adsorbate by finite differences in our DFT code (96 atoms): 1,927 s on 16 vCPUs (Intel Xeon)."]}